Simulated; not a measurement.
{"step": "CHCC* → CCC* + H*", "face": "RuAl(110)", "about": "Part of a network of reactions for the thermal atomic layer deposition of RuAl on itself. The slab was cut from the crystal at rev-vdW-DF2's lattice (a = 2.993 Å), and is 6.3 Å thick, with its lowest 50% of atoms held and Al and Ru outermost. In rev-vdW-DF2 its surface energy is 42% above that of the lowest face that was tried, (100), at chemical potentials midway between those of the film's equilibria with its two neighbouring solids. In rev-vdW-DF2's tests of this slab with Cl, CO and an adatom, a finer k-mesh than the energies' moved an energy of adsorption by up to 0.007 eV (0.4%), a wider cell (where the site was the same) by 0.01 eV (0.6%), and more held layers by 0.05 eV (2.7%), where the percentages are of those energies' mean size. The clean slab has no moment in rev-vdW-DF2, but r²SCAN+rVV10 has a magnetic state that is 1 meV an atom lower, which isn't used.", "method": "Plane-wave PAW DFT in our DFT code. rev-vdW-DF2 made the structures and vibrations, from starts that learned potentials proposed, and r²SCAN+rVV10, optB88-vdW and RPBE are single points on those structures. optB88-vdW is close kin to rev-vdW-DF2, so their agreement shows little, and RPBE has no dispersion, so it binds large fragments too weakly. A star marks what is adsorbed. Each fragment is alone in its cell on a clean face, where a film that grows is crowded and rough. Energies are electronic, with no zero-point energy unless they say so. The slab is Al32Ru32, with its lowest 32 atoms held, in a cell of 1.01 nm² by 22.5 Å, with a dipole correction. Its k-mesh is 2×2 shifted for structures and 3×3 for energies, which are extrapolated from a Gaussian smearing of 0.2 eV. Each energy had a search for lower electronic states. rev-vdW-DF2's also tested for a magnet, and the other methods have spin only where it found one. Wavenumbers are with the slab held still, so by the reduced mass the stretch of a bond to one of its atoms is too low, by up to about half where that atom is much the lighter. Reactants and products are each at their lowest found, and apart, from runs that aren't among those timed here. Atoms count as bonded within 1.22 times the sum of their covalent radii plus 0.1 Å, and hollows of different stacking aren't told apart.", "search": "The learned potential PET-MAD began 18 scans and 40 guesses with the bonds half made, and refined the lowest, which it also tried at 24 other places. Another learned potential climbed from 32 copies of the lowest tops. DFT tried 2 of the lowest paths, and a lower one may exist. Moves between sites and conformers are taken to be faster than the step. One calculator jumped between all these structures, which is the likely cause of any warning on its trajectory's energy.", "known_errors": ["Against 15 barriers of small molecules on Ru, Rh, Ir and NiAl, derived from measurements (three are those of functionals that match molecular beams, one of them RPBE), the mean absolute error was 0.41 eV (46% of the mean size) in rev-vdW-DF2, 0.50 (55%) in r²SCAN+rVV10, 0.35 (39%) in optB88-vdW and 0.16 (18%) in RPBE. On average rev-vdW-DF2 put the 7 from the gas 0.56 eV (77%) too low, the 5 splittings on the surface 0.29 eV (31%) too low and the 3 recombinations 0.28 eV (22%) too high. In rev-vdW-DF2, 29 differences between them of over 0.2 eV (0.87 on average) were 58% off, and 86% had the right sign. So rev-vdW-DF2 missed our pass mark (0.2 eV and 25%, with differences under 50% off and 85% right in sign). RPBE met it. Trends between faces are barely tested. No measured case had a halogen, a precursor or a large ligand, or was on Mo or a silicide.", "A random 162 steps were searched again on PET-MAD alone, about three times as hard and from another seed. In rev-vdW-DF2 its top was over 0.1 eV lower (about 14% of a typical barrier) in 24, and that much higher in 11. Only 10 of the lower ones were converged saddles that lead to the products, and those were at most 0.5 eV lower.", "As a test of the program alone, VASP made r²SCAN+rVV10 single points on the same structures for 1099 steps of smaller fragments without spin. Its barriers differed from our DFT code's by a mean 0.004 eV (0.6% of their mean size), and by at most 0.03."], "outcome": "The top is a saddle that was converged on DFT's forces, with a negative curvature along its mode. DFT relaxations from its two sides gave the structures before and after it. Those could stop at 0.05 eV/Å, so either may be a shelf and no true minimum.", "top_above_the_reactants_eV": {"rev-vdW-DF2": 0.91, "r²SCAN+rVV10": 0.89, "optB88-vdW": 0.98, "RPBE": 0.98, "range": "0.09 eV, 10% of their mean size (0.09 eV without RPBE)"}, "reaction_energy_eV": {"rev-vdW-DF2": 0.17, "r²SCAN+rVV10": 0.06, "optB88-vdW": 0.23, "RPBE": 0.24, "range": "0.18 eV, 103% of their mean size (0.17 eV without RPBE)", "signs": "agree"}, "rates": {"about": "By transition-state theory, at kT/h over the highest in free energy of the top and the two sides, with no tunnelling, diffusion or count of equivalent paths. Where two fragments meet, a constant is per site, and is to be multiplied by both coverages. The adsorbate's atoms vibrate harmonically on a rigid slab, with imaginary modes and those under 50 cm⁻¹ raised to that, which understates the entropy of what is loosely bound.", "°C": [200, 300, 400], "forward": {"rev-vdW-DF2_zero_point_change_to_the_top_eV": -0.15, "rev-vdW-DF2_prefactor_over_the_top_at_300_°C_per_s": "1.1e+13", "log10_rate_constant_per_s": {"rev-vdW-DF2": [4.9, 6.4, 7.4], "r²SCAN+rVV10": [5.1, 6.5, 7.6], "optB88-vdW": [4.1, 5.7, 6.9], "RPBE": [4.1, 5.8, 6.9], "range": [1.0, 0.8, 0.7], "range_without_RPBE": [1.0, 0.8, 0.7]}}, "backward": {"rev-vdW-DF2_zero_point_change_to_the_top_eV": -0.03, "rev-vdW-DF2_prefactor_over_the_top_at_300_°C_per_s": "1.3e+13", "log10_rate_constant_per_s": {"rev-vdW-DF2": [5.5, 6.9, 7.9], "r²SCAN+rVV10": [4.5, 6.1, 7.2], "optB88-vdW": [5.4, 6.8, 7.8], "RPBE": [5.5, 6.9, 7.9], "range": [1.0, 0.8, 0.7], "range_without_RPBE": [1.0, 0.8, 0.7]}}}, "in_rev-vdW-DF2": {"apart": {"CHCC*": "C to 2 Al and 1 Ru; C to 1 Al and 1 Ru; C to 2 Ru", "CCC*": "C to 1 Al and 2 Ru; C to 1 Al and 1 Ru; C to 2 Al and 1 Ru", "H*": "H to 2 Ru"}, "along_the_path": {"before": {"eV_against_the_top_on_the_structures_mesh": -0.88, "parting_C3–H4_Å": 1.1, "bonded": "C to 2 Al and 1 Ru; C to 1 Al and 1 Ru; C to 2 Ru"}, "top": {"eV_against_the_top_on_the_structures_mesh": 0.0, "parting_C3–H4_Å": 1.55, "bonded": "C to 2 Al and 1 Ru; C to 1 Al and 1 Ru; C to 1 Al and 2 Ru; H to 1 Ru"}, "after": {"eV_against_the_top_on_the_structures_mesh": -0.77, "parting_C3–H4_Å": 2.98, "bonded": "C to 2 Al and 1 Ru; C to 1 Al and 1 Ru; C to 1 Al and 2 Ru; H to 2 Ru"}}, "at_the_top": {"bonds_to_the_slab_Å": {"C1–Ru(s)": [1.89], "C1–Al(s)": [2.19, 2.38], "C2–Al(s)": [2.23], "C2–Ru(s)": [2.28], "C3–Ru(s)": [1.93, 2.04], "C3–Al(s)": [2.23], "H4–Ru(s)": [1.7]}, "own_bonds_Å": {"C1–C2": 1.35, "C2–C3": 1.36}, "bader_charge_e": -1.52, "bader_charges_e": {"C1": -0.62, "C2": -0.39, "C3": -0.5, "H4": -0.01}, "work_function_eV": {"clean": 4.91, "with_it": 4.97}, "d_band_centre_of_the_bonded_atoms_when_clean_eV": -0.83, "largest_move_of_a_slab_atom_Å": 0.26, "wavenumbers_cm-1": "905i 245 294 329 343 395 465 508 573 1146 1449 1708", "structure_Å": "C1 0.00 0.00 1.41; C2 -0.84 1.03 1.64; C3 -1.06 2.34 1.30; H4 -0.36 3.63 1.80; Al(s) 0.36 1.47 -0.18; Al(s) -1.61 -1.02 -0.02; Ru(s) 0.99 -1.00 0.15; Ru(s) -2.44 1.48 0.07; Ru(s) -0.74 3.85 0.15"}}, "run_times": ["a search for a fragment's poses with the learned potential PET-MAD (68 atoms): 273 s on 16 vCPUs (AMD EPYC).", "a search for a step's saddles with the learned potential PET-MAD (68 atoms): 489 s on 16 vCPUs (AMD EPYC).", "rev-vdW-DF2 search for a saddle and its ends in our DFT code, with the learned potential PET-MAD choosing the steps (68 atoms): 320 s on 16 vCPUs (AMD EPYC).", "rev-vdW-DF2 relaxation of a slab in our DFT code (64 atoms): 22 s on 16 vCPUs (AMD EPYC).", "rev-vdW-DF2 single point on a slab in our DFT code, with a search for lower electronic states, 3 runs (64 to 68 atoms): 40 to 566 s each on 16 vCPUs (AMD EPYC, Intel Xeon).", "r²SCAN+rVV10 single point on a slab in our DFT code, with a search for lower electronic states, 2 runs (64 to 68 atoms): 60 to 82 s each on 16 vCPUs (AMD EPYC).", "optB88-vdW single point on a slab in our DFT code, with a search for lower electronic states, 2 runs (64 to 68 atoms): 38 to 61 s each on 16 vCPUs (AMD EPYC, Intel Xeon).", "RPBE single point on a slab in our DFT code, with a search for lower electronic states, 2 runs (64 to 68 atoms): 22 to 74 s each on 16 vCPUs (Intel Xeon).", "searches for saddles and their ends with a learned potential, and not DFT (68 atoms): 24 s on one shared H100.", "rev-vdW-DF2 force constants of an adsorbate by finite differences in our DFT code (68 atoms): 254 s on 16 vCPUs (AMD EPYC)."]}